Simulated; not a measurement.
{"formula": "Ba4NS", "space_group": "C2/m", "property": "plasma frequency and Fermi velocity", "method": {"name": "r²SCAN+rVV10", "program": "The DFT code and BoltzTraP2 26.3.1", "known_error": "In our tests on 28 metals, its plasma frequencies missed the measured ones by 13% in the median and were mostly too high, most of all in the magnets Fe and FeSn, at 1.7 and 2.6 times the measured."}, "notes": ["BoltzTraP2 interpolated the bands from 706 irreducible k-points. The sums over the Fermi surface are at 300 K, without spin–orbit coupling. The plasma frequency is Drude's, unscreened. All electrons are taken to have one mean free path λ, which isn't calculated. Correlations that make electrons heavier are left out.", "These are the figures of the magnetic order that is given, and can change much with that order."], "caution": "The crystal's structure or ground state is in some doubt; see the notes after the results.", "structure": {"cell": {"a": 15.407, "b": 4.163, "c": 7.499, "beta": 101.66}, "sites": [["Ba", "4i", 0.1101, 0, 0.7556], ["Ba", "4i", 0.3966, 0, 0.8117], ["N", "2a", 0, 0, 0], ["S", "2d", 0, 0.5, 0.5]], "relaxed_in": "r²SCAN+rVV10", "starting_structure": "a calculated one from the Alexandria database"}, "values": {"plasma_frequency_eV": 1.83, "rms_fermi_velocity_1e5_m_per_s": 2.63, "resistivity_times_mean_free_path_1e-16_ohm_m2": 42.3, "lowest_plasma_frequency_eV": 1.03, "highest_plasma_frequency_eV": 2.46, "resistivity_times_mean_free_path_along_best_axis_1e-16_ohm_m2": 24.1, "resistivity_times_mean_free_path_along_worst_axis_1e-16_ohm_m2": 119, "spin_polarisation_of_current_percent": 17}, "ground_state": {"method": "r²SCAN+rVV10", "program": "dft", "energy_above_hull_meV_per_atom": 93, "magnetic_order": "ferromagnetic", "kind_of_order_is_decided_in_this_method": false}, "notes_on_the_results": {"notes": ["The plasma frequency is 2.46 eV along b, 1.71 normal to the ab plane and 1.03 along a, with a root mean square of 1.83.", "The resistivity times λ is 24.1 × 10⁻¹⁶ Ω m² along b, 47.9 at 2° from the normal to the ab plane and 119 at 2° from a, with a harmonic mean of 42.3.", "The mean plasma frequency is 1.39 eV for the majority spin and 1.18 eV for the minority spin, which add in squares. In these sums the two spins have 0.46 and 0.27 states per eV and atom, with root-mean-square velocities of 2.53 and 2.79 × 10⁵ m/s. With one relaxation time, the current's spin polarisation is 17%, in favour of the majority spin.", "The remaining notes are on the crystal's structure and ground state.", "The magnetic order is undecided, since no order with opposed spins was tried. DFT often gives a metal weak moments that the real one lacks, so this one's may not be real."]}, "run_times": {"this_property": ["r²SCAN+rVV10 single point with band energies, 5 runs (6 atoms, 432 k-points, spin-polarised): from 20 s (bands at 104 k-points) to 51 s (bands at 262 k-points) on 16 vCPUs, summing to 2.4 min.", "BoltzTraP2, band interpolation and Boltzmann transport, 3 runs (6 atoms): from 3 s (7 bands, 104 irreducible k-points) to 4 s (8 bands, 706 irreducible k-points) on 4 vCPUs (Intel Xeon), summing to 10 s.", "Together these used 39 vCPU-minutes."]}}